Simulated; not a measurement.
{"step": "Ti(CH3)Cl3* → Ti(CH2)Cl3* + H*", "covered_by": "Si*, 12 in the cell, or 8.8 a nm²", "face": "C54-TiSi₂(111)", "about": "Part of a network of reactions for the thermal atomic layer deposition of TiSi2 on itself. The slab was cut from the crystal at rev-vdW-DF2's lattice (a = 4.805, b = 8.267, c = 8.541 Å), and is 6.9 Å thick, with its lowest 42% of atoms held and Si outermost. In rev-vdW-DF2 it had the lowest surface energy of 26 endings of 9 low-index faces that aren't polar, each in its smallest cell, at chemical potentials midway between those of the film's equilibria with its two neighbouring solids. In rev-vdW-DF2's tests of this slab with Cl, CO and an adatom, a finer k-mesh than the energies' moved an energy of adsorption by up to 0.01 eV (1.1%), a wider cell (where the site was the same) by 0.006 eV (0.5%), and more held layers by 0.04 eV (3.5%), where the percentages are of those energies' mean size. The film is taken to be this form of the crystal, though it may grow in another, or be amorphous.", "method": "Plane-wave PAW DFT in our DFT code. rev-vdW-DF2 made the structures and vibrations, from starts that learned potentials proposed, and r²SCAN+rVV10, optB88-vdW and RPBE are single points on those structures. optB88-vdW is close kin to rev-vdW-DF2, so their agreement shows little. RPBE has no dispersion, so it binds large fragments too weakly, to the slab and to each other. A star marks what is adsorbed. Energies are electronic, with no zero-point energy unless they say so. PET-MAD ran with D3 dispersion. The slab is Ti24Si48, with its lowest 30 atoms held, in a cell of 1.36 nm² by 27.5 Å, with a dipole correction. Its k-mesh is 2×2 shifted for structures and 3×3 for energies, which are extrapolated from a Gaussian smearing of 0.2 eV. Each energy had a search for lower electronic states. rev-vdW-DF2's also tested for a magnet, and the other methods have spin only where it found one. In a bond or a structure the slab's atoms are marked (s) and the layer's (l), and z is from the slab's highest atom under the layer alone. Atoms count as bonded within 1.22 times the sum of their covalent radii plus 0.1 Å, and hollows of different stacking aren't told apart. Wavenumbers are with the slab held still, so by the reduced mass the stretch of a bond to one of its atoms is too low, by up to about half where that atom is much the lighter. The layer is held still too, so the stretch of a heavy atom's bond to one of its light atoms can be several times too low. The layer serves as the surface. Its atoms stay near their places in the lowest arrangement found in which all touch the slab, and none of the slab's moves by over about 1.8 Å. Each energy is taken against that layer alone. Whatever the equation names is added to the whole layer. Whether such a layer would form, or last at a process's temperature, isn't tested here. Each reactant and product is at its lowest found, in a cell of its own with the whole layer.", "the_layer_alone_in_rev-vdW-DF2": {"copies_by_their_bonds": {"Si to 4 Si and 2 Ti": 6, "Si to 2 Si and 1 Ti": 6}, "contacts_of_bonding_length_between_copies": {"Si–Si": 12}, "it_rebuilds_the_face": "It moves atoms of the slab by up to about 1.2 Å."}, "search": "The learned potential PET-MAD began 18 scans and 40 guesses with the bonds half made, and refined the lowest. DFT tried 2 of its lowest paths, and a lower one may exist. Moves between sites are taken to be faster than the step.", "known_errors": ["Against 15 barriers of small molecules on Ru, Rh, Ir and NiAl, derived from measurements (three are those of functionals that match molecular beams, one of them RPBE), the mean absolute error was 0.41 eV (46% of the mean size) in rev-vdW-DF2, 0.50 (55%) in r²SCAN+rVV10, 0.35 (39%) in optB88-vdW and 0.16 (18%) in RPBE. On average rev-vdW-DF2 put the 7 from the gas 0.56 eV (77%) too low, the 5 splittings on the surface 0.29 eV (31%) too low and the 3 recombinations 0.28 eV (22%) too high. In rev-vdW-DF2, 29 differences between them of over 0.2 eV (0.87 on average) were 58% off, and 86% had the right sign. So rev-vdW-DF2 missed our pass mark (0.2 eV and 25%, with differences under 50% off and 85% right in sign). RPBE met it. Trends between faces are barely tested. No measured case had a halogen, a precursor or a large ligand, or was on Mo or a silicide.", "In all 26 whole reactions that were checked against tabulated enthalpies (of metal halides, carbonyls and RuO₄), all four methods put the way from the gaseous precursor to the film too far uphill, by a mean 1.6 to 1.9 eV a molecule (47% to 57% of the mean size). Their spread doesn't show this error, and how it's shared among the steps is unknown.", "That check is of clean faces. Among spectators only two values were checked, water's binding among O on Ru and CO's barrier to burning among O on Rh (with 0.44 of a layer, against the measured 0.5), and the mean absolute error was 0.18 eV (20% of the mean size) in rev-vdW-DF2, 0.33 (37%) in r²SCAN+rVV10, 0.18 (21%) in optB88-vdW and 0.27 (30%) in RPBE. These are too few for a pass.", "A lower arrangement may exist. A fragment that is no step's reactant has seldom had such a start.", "Of 161 random states and tops on covered faces, a search twice as long from another seed found one lower by over 0.1 eV for 29 (18%), by 1.12 eV at most, and only a higher one for 25. It found one for 1 of the 2 that had none.", "In 14 random cases with no spin in the narrower cells, VASP's r²SCAN+rVV10 gave the saddles' heights over their two ends within 0.008 eV of this program's on average (1.0% of their mean size), and 0.04 eV at worst."], "outcome": "On the lowest proposed path DFT couldn't converge this step's saddle, so the barrier is only an estimate, which may be too high or too low. The top is no stationary point: DFT relaxed it with its reacting coordinates held where PET-MAD's path was highest, and with springs on any other bond within the adsorbate that was about to part. Its distances from the slab were held too, as a first relaxation slid away from that point or was otherwise unsound. ", "top_above_the_reactants_eV": {"clean": {"rev-vdW-DF2": 0.97, "r²SCAN+rVV10": 0.96, "optB88-vdW": 1.08, "RPBE": 1.23}}, "top_above_the_free_molecule_eV": {"clean": {"rev-vdW-DF2": -0.13, "r²SCAN+rVV10": -0.12, "optB88-vdW": -0.06, "RPBE": 1.32}}, "in_rev-vdW-DF2": {"apart": {"Ti(CH3)Cl3*": "Ti to 1 Si", "H*": "H to 1 Si"}, "at_the_top": {"bonds_to_the_slab_Å": {"Ti1–Si(l)": [2.63]}, "own_bonds_Å": {"Ti1–C2": 2.15, "C2–H3": 1.11, "C2–H4": 1.1, "C2–H5": 1.33, "Ti1–Cl6": 2.23, "Ti1–Cl7": 2.23, "Ti1–Cl8": 2.24}, "bader_charge_e": -0.29, "bader_charges_e": {"Ti1": 1.82, "C2": -0.51, "H3": 0.03, "H4": 0.03, "H5": -0.02, "Cl6": -0.56, "Cl7": -0.56, "Cl8": -0.53}, "work_function_eV": {"the_layer_alone": 5.03, "with_it": 5.67}, "wavenumbers_cm-1": "14 24 29 48 78 83 104 113 132 166 210 322 352 419 451 472 676 753 1134 1234 1346 1395 2902 2979", "structure_Å": "Ti1 0.00 0.00 3.76; C2 -1.70 0.87 2.79; H3 -1.93 1.78 3.38; H4 -2.50 0.13 2.95; H5 -1.87 1.28 1.53; Cl6 1.98 1.03 3.75; Cl7 0.04 -2.21 3.54; Cl8 -0.85 0.42 5.79; Si(l) 0.15 0.13 1.13"}}, "notes": ["In RPBE the reactant lies above the free molecule at this structure, so barriers and rates from that state mean little there."], "doubts": ["Some of these results are doubtful; see the notes after them."], "notes_on_the_results": {"doubts": ["In rev-vdW-DF2 1 of 5 starts of Ti(CH3)Cl3* on the clean face didn't stay as they were. The lowest of those became TiCl3* + CH3*, 0.35 eV below the given state, which may be short-lived."]}, "run_times": ["a search for a fragment's layers with the learned potential PET-MAD (102 atoms): 2,171 s on 16 vCPUs (AMD EPYC).", "anneals by molecular dynamics, and relaxations with a learned potential, and not DFT (84 atoms): 143 s on one shared H100.", "relaxations with a learned potential, and not DFT (84 atoms): 1 s on one shared H100.", "rev-vdW-DF2 relaxation of a slab in our DFT code, 2 runs (84 atoms): 62 to 68 s each on 16 vCPUs (AMD EPYC).", "rev-vdW-DF2 single point on a slab in our DFT code, with a search for lower electronic states, 4 runs (84 to 92 atoms): 19 to 460 s each on 16 vCPUs (AMD EPYC, Intel Xeon).", "a search for a fragment's poses with the learned potential PET-MAD (92 atoms): 939 s on 16 vCPUs (AMD EPYC).", "a search for a step's saddles with the learned potential PET-MAD (92 atoms): 1,682 s on 16 vCPUs (AMD EPYC).", "rev-vdW-DF2 search for a saddle and its ends in our DFT code, with the learned potential PET-MAD choosing the steps, 2 runs (92 atoms): 6,275 to 8,753 s each on 16 vCPUs (Intel Xeon).", "r²SCAN+rVV10 single point on a slab in our DFT code, with a search for lower electronic states, 2 runs (84 to 92 atoms): 244 to 252 s each on 16 vCPUs (Intel Xeon).", "optB88-vdW single point on a slab in our DFT code, with a search for lower electronic states, 2 runs (84 to 92 atoms): 47 to 48 s each on 16 vCPUs (AMD EPYC).", "RPBE single point on a slab in our DFT code, with a search for lower electronic states, 2 runs (84 to 92 atoms): 34 to 47 s each on 16 vCPUs (AMD EPYC, Intel Xeon).", "rev-vdW-DF2 relaxation of a held top in our DFT code, with the learned potential PET-MAD choosing the steps (92 atoms): 85 s on 16 vCPUs (AMD EPYC).", "rev-vdW-DF2 force constants of an adsorbate by finite differences in our DFT code, 2 runs (92 atoms): 256 to 705 s each on 16 vCPUs (AMD EPYC, Intel Xeon)."]}